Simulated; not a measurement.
{"formula": "LaPt2Zn", "space_group": "R-3m", "property": "orbital make-up of the electronic states", "method": {"name": "r²SCAN, with Löwdin's projections of the states", "program": "our DFT code", "known_error": "In our tests on 61 crystals, our DFT code and VASP agreed within 0.05 eV on a centre and 1 point on a share nine times in ten, but another choice of orbitals often changes a share by 10 to 60% of itself, and typically moves a centre by 0.1 eV, or by 0.3 for an early metal's d and 0.7 for a metal's p."}, "notes": ["Our DFT code projects the states on free atoms' orbitals, made orthogonal by Löwdin's method, and our own script averages over energy, so counts and shares are approximate.", "A shell's centre is the mean energy of the middle 80% of its filled states, over all its element's atoms, and its marks are the means around their 10% and 90% points. Its count includes its share of the bonds, so a formally empty shell has one too.", "In our tests against measurement (in arXiv:1505.05245 and arXiv:2007.11150), r²SCAN put the d states of Zn and Cd 1.6 to 3.2 eV too high.", "Energies are from the Fermi level, and states are counted down to −12 eV, or −17 for La 5d and Zn 3d. A shell may have gaps between its marks, so its centre is a mean and needn't be a level. Weight in a distant band can pull a mark far out, and the centre too.", "Densities of states are of both spins, and are converged to about 5%, except beside narrow peaks and in dips. Those at the Fermi level are averaged over about 0.1 eV, so beside a steep edge they take in its tail.", "The d shell of La is wide enough to take in part of the neighbours' states, so its weight in the filled states and at the Fermi level can be too high.", "The f shell of La is empty in the free atom, so its count is mixed in from other states, and its weight in the filled states and at the Fermi level depends much on the projection.", "These states are calculated without spin–orbit coupling, which would split Pt 5d."], "caution": "Some of these results are doubtful; see the notes after them.", "structure": {"cell": {"a": 4.366, "c": 15.037}, "sites": [["La", "3a", 0, 0, 0], ["Pt", "6c", 0, 0, 0.2102], ["Zn", "3b", 0, 0, 0.5]], "relaxed_in": "r²SCAN", "starting_structure": "a calculated one from the Alexandria database"}, "values": {"filled_shells": {"La 5d": {"electrons_per_atom": 2.1, "centre_eV": -2.77, "lower_mark_eV": -5.9, "upper_mark_eV": -0.5}, "La 4f": {"electrons_per_atom": 0.2, "centre_eV": -2.13, "lower_mark_eV": -4.4, "upper_mark_eV": -0.4}, "Pt 5d": {"electrons_per_atom": 9.1, "centre_eV": -3.06, "lower_mark_eV": -4.9, "upper_mark_eV": -1.6}, "Zn 3d": {"electrons_per_atom": 10.0, "centre_eV": -7.28, "lower_mark_eV": -7.5, "upper_mark_eV": -6.4}}, "states_at_the_fermi_level_per_eV_per_atom": 0.29, "mean_states_per_eV_per_atom_in_ranges_from_the_fermi_level": {"−1.5 to 0 eV": 0.48, "−0.3 to 0 eV": 0.38, "0 to 0.3 eV": 0.29, "0 to 1.5 eV": 0.51}, "shares_at_the_fermi_level_percent": {"La 5d": 34, "Pt 5d": 20, "La 4f": 4, "Zn 3d": 1, "the rest": 41}, "states_at_the_fermi_level_per_eV_per_atom_of_its_element": {"La 5d": 0.4, "La 4f": 0.048, "Pt 5d": 0.12, "Zn 3d": 0.008}}, "ground_state": {"method": "r²SCAN", "program": "our DFT code", "energy_above_hull_meV_per_atom": 25, "magnetic_order": "none"}, "notes_on_the_results": {"notes": ["Within 1.5 eV of the Fermi level the density of states, per eV and atom and averaged over about 0.1 eV, is highest (1.08) at the lower end of that range. Within 1.5 eV of the Fermi level it is lowest (0.29) at +0.10 eV.", "The rest of the states lies in shells that aren't named, such as most elements' outer s, or in no orbital, as between the atoms. At the Fermi level it is so large that the named shells are a poor description. Most metals' empty p shells aren't projected on, so their neighbours' counts and shares take in part of that weight."]}, "run_times": {"this_property": ["Our DFT code, r²SCAN single point with density of states (4 atoms, 10×10×10 k-mesh, 18×18×18 k-mesh for the density of states): 33 s on 4 vCPUs (AMD EPYC)."]}}